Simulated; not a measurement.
{"title": "Pd dissolved in MoSi₂", "series": ["Guests in MoSi₂, between the sites", "Guests in MoSi₂, on the Mo site", "Guests in MoSi₂, on the Si site", "Pd in silicides, between the sites", "Pd in silicides, on a metal's site", "Pd in silicides, on a non-metal's site"], "method": "Plane-wave PAW DFT in our DFT code, in a neutral periodic cell of the ideal crystal, of fixed size, at 0 K, with no zero-point energy or spin–orbit coupling. The learned potentials PET-MAD-S 1.6 and PET-OMat-S 1.0 proposed starting structures, and give none of the values. r²SCAN relaxed them with quicker settings: a 2×2×2 k-mesh, a smearing of 0.2 eV, coarser grids, larger cores for a host's late metals, and plane waves that fade out around 390 eV. r²SCAN's energies are single points at those structures, on a 5×5×5 mesh (interpolated from a coarser one) with that cutoff at 450 eV and a search for lower electronic and magnetic states, and are extrapolated from a smearing of 0.1 eV to none. PBEsol, RPBE and optB86b-vdW gave single points on the coarse mesh, with spin only where r²SCAN has moments and with those structures stretched to each one's own lattice, and take r²SCAN's correction for the mesh.", "definitions": "A solution energy is that of putting one guest atom in the crystal, and is positive where that costs energy. The guest comes from face-centred cubic Pd. A removed host atom goes to a reservoir at either of two limits. Each is where the host meets that pure element (body-centred cubic Mo; diamond-cubic Si) or, if that comes first, where the other element's vacancies cost nothing. Each method has its own limits, which are named as in r²SCAN. These are outer bounds, which ignore antisites, the host's other compounds and any that the guest would form. A relaxation volume is by how much the defect would swell the crystal at a fixed shape (which the bulk modulus also assumes), from the cell's pressure. The strain energy is roughly what that swelling would take off the solution energy, and hasn't been taken off. A route's highest saddle includes the making of any vacancy, and so is its activation energy in equilibrium, along its easiest direction. Routes and sites that aren't listed aren't compared, and may be lower.", "known_errors": "These solution energies haven't been checked against measurements. Interstitials' barriers in compounds haven't been checked against measurements. In compounds, activation energies were on average 51% off the measured ones, and 9 of 10 were too high. That misses our mark for the values. In tests, a final mesh 1.6 times as dense moved 9 solution energies by 0.03 eV on average (0.9% of their size, and 0.06 eV at most). Cells of twice the size moved 15 solution energies by 0.05 eV on average (1.4% of their size, and 0.19 eV at most). VASP in our DFT code's place moved 9 solution energies by 0.01 eV on average (0.3% of their size, and 0.03 eV at most).", "doubts": ["Some of these results are doubtful; see the notes after them."], "host": {"name": "MoSi₂", "structure": "tetragonal MoSi₂ type", "space_group": "I4/mmm (139)", "r²SCAN lattice constants, Å": [3.202, 3.202, 7.819], "r²SCAN bulk modulus, GPa": 219, "supercell": "192 sites, at least 15.01 Å from their images", "formation energy, eV per atom": {"r²SCAN": -0.47, "PBEsol": -0.6, "RPBE": -0.46, "optB86b-vdW": -0.46}, "r²SCAN mean Bader charges, e": {"Mo": 0.15, "Si": -0.08}, "r²SCAN chemical potentials, in eV from the pure elements'": {"Mo-rich": {"Mo": 0.0, "Si": -0.71}, "Si-rich": {"Mo": -1.41, "Si": 0.0}}}, "sites": {"on the Mo site": {"solution energy, eV": {"against pure Mo": {"r²SCAN": 2.37, "PBEsol": 2.05, "RPBE": 2.05, "optB86b-vdW": 2.03}, "Mo-rich": {"r²SCAN": 2.37, "PBEsol": 2.05, "RPBE": 2.05, "optB86b-vdW": 2.03}, "Si-rich": {"r²SCAN": 0.96, "PBEsol": 0.24, "RPBE": 0.67, "optB86b-vdW": 0.65}}, "in r²SCAN": {"guest's nearest atoms' distances, Å": {"Si": [2.64, 2.64, 2.64, 2.64, 2.64, 2.64, 2.64, 2.64, 2.68, 2.68], "Mo": [3.22, 3.22, 3.22, 3.23]}, "guest's Bader charge, e": -0.63, "guest's Bader volume, Å³": 15.9, "guest's moment, μB": 0.0, "relaxation volume, Å³": 2.2, "those distances in the perfect crystal, Å": {"Si": [2.62, 2.62], "Mo": [3.2, 3.2, 3.2, 3.2]}, "guest's distance from the site, Å": 0.0, "largest move of a host atom, Å": 0.06, "strain energy of the fixed cell, eV": 0.0, "atoms around the guest (x y z from it, Å)": "Si -1.63 -1.63 1.29; Si -1.63 -1.63 -1.29; Si 1.63 -1.63 -1.29; Si 1.63 -1.63 1.29; Si -1.63 1.63 -1.29; Si -1.63 1.63 1.29; Si 1.63 1.63 -1.29; Si 1.63 1.63 1.29; Si 0.00 0.00 -2.68; Si 0.00 0.00 2.68; Mo 0.00 -3.22 0.00; Mo -3.22 0.00 0.00; Mo 3.22 0.00 0.00; Mo 0.00 3.23 0.00"}}, "on the Si site": {"solution energy, eV": {"against pure Si": {"r²SCAN": 2.31, "PBEsol": 2.19, "RPBE": 2.01, "optB86b-vdW": 2.0}, "Mo-rich": {"r²SCAN": 1.6, "PBEsol": 1.28, "RPBE": 1.32, "optB86b-vdW": 1.31}, "Si-rich": {"r²SCAN": 2.31, "PBEsol": 2.19, "RPBE": 2.01, "optB86b-vdW": 2.0}}, "in r²SCAN": {"guest's nearest atoms' distances, Å": {"Si": [2.49, 2.49, 2.5, 2.5, 2.57, 3.17, 3.17, 3.17, 3.17], "Mo": [2.69, 2.75, 2.75, 2.75, 2.75]}, "guest's Bader charge, e": -0.78, "guest's Bader volume, Å³": 15.0, "guest's moment, μB": 0.0, "relaxation volume, Å³": 5.2, "those distances in the perfect crystal, Å": {"Si": [2.58, 2.63, 2.63, 2.63, 2.63, 3.2, 3.2, 3.2, 3.2], "Mo": [2.62]}, "guest's distance from the site, Å": 0.09, "largest move of a host atom, Å": 0.16, "strain energy of the fixed cell, eV": 0.01, "atoms around the guest (x y z from it, Å)": "Si -1.54 1.54 1.22; Si -1.54 -1.54 1.22; Si 1.54 1.54 1.22; Si 1.54 -1.54 1.22; Si 0.00 0.00 -2.57; Mo 0.00 0.00 2.69; Mo -1.67 1.67 -1.42; Mo 1.67 -1.67 -1.42; Mo 1.67 1.67 -1.42; Mo -1.67 -1.67 -1.42; Si 0.00 3.17 -0.10; Si 3.17 0.00 -0.10; Si -3.17 0.00 -0.10; Si 0.00 -3.17 -0.10"}}, "added, as an interstitial": {"solution energy, eV": {"r²SCAN": 4.12, "PBEsol": 4.02, "RPBE": 3.89, "optB86b-vdW": 3.79}, "agreement": "r²SCAN, PBEsol, RPBE and optB86b-vdW put it from 3.79 to 4.12 eV, a spread of 8% of r²SCAN's value.", "in r²SCAN": {"form": "The guest lies off the sites, 1.73 Å from the nearest.", "guest's nearest atoms' distances, Å": {"Si": [2.17, 2.17, 2.17, 2.17], "Mo": [2.66, 2.66, 2.66, 2.66]}, "guest's Bader charge, e": -2.4, "guest's Bader volume, Å³": 18.3, "guest's moment, μB": 0.0, "relaxation volume, Å³": 25.5, "atoms around the guest (x y z from it, Å)": "Si 0.00 2.05 0.71; Si -2.05 0.00 -0.71; Si 0.00 -2.05 0.71; Si 2.05 0.00 -0.71; Mo 0.00 1.70 -2.04; Mo -1.70 0.00 2.04; Mo 1.70 0.00 2.04; Mo 0.00 -1.70 -2.04", "strain energy of the fixed cell, eV": 0.17}}}, "notes_on_the_results": {"doubts": ["In r²SCAN the guest and a vacancy on the Si sites still repel by 0.50 eV when 4.52 Å apart. If that comes from the cell's size, that site's solution, binding and activation energies are off by up to as much.", "The route as an interstitial has doubts, which its own record lists.", "The route by Mo vacancies has doubts, which its own record lists.", "The route by Si vacancies has doubts, which its own record lists."]}, "run_times": ["r²SCAN relaxation of the perfect supercell, in our DFT code (192 atoms): 129 s on 16 vCPUs (AMD EPYC).", "r²SCAN single points at the full cutoff, on the fine mesh with a search for lower electronic states, and on the coarse mesh, in our DFT code, 6 runs (192 to 193 atoms): 718 to 2,553 s each on 32 vCPUs (AMD EPYC, Intel Xeon).", "single points in PBEsol, RPBE, optB86b-vdW, in our DFT code, 4 runs (192 to 193 atoms): 216 to 2,384 s each on 8 vCPUs (AMD EPYC, Intel Xeon).", "relaxations of a reference crystal or molecule in each functional, in our DFT code, 8 runs (1 to 8 atoms): 5 to 59 s each on 8 vCPUs (AMD EPYC, Intel Xeon).", "a search for single sites' forms with the learned potential PET-OMat-S 1.0, which only proposes structures, 2 runs (192 atoms): 63 to 71 s each on 4 vCPUs (Intel Xeon).", "r²SCAN relaxations of one site, in our DFT code, 2 runs (192 atoms): 151 to 183 s each on 8 vCPUs (AMD EPYC).", "a search for forms and paths with the learned potential PET-OMat-S 1.0, which only proposes structures (193 atoms): 559 s on 8 vCPUs (Intel Xeon).", "a stretch of the search for the lowest path, which is many r²SCAN relaxations and elastic bands, in our DFT code, 3 runs (193 atoms): 1,170 to 3,198 s each on 16 vCPUs (AMD EPYC)."]}